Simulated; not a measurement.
{"formula": "Ti2Rh3In2", "space_group": "R-3m", "property": "optical response and colour of a metal", "method": {"name": "r²SCAN", "program": "dft", "known_error": "In our tests on 21 metals, its reflectance near 633 nm missed the measured one by 4 percentage points in the median, but by 19 to 28 in copper, TiN and AuAl₂, and in an earlier test by 38 in VN."}, "notes": ["The spectrum is that of independent particles, without local fields or spin–orbit coupling. The free electrons' damping isn't calculated, but taken as 0.1 eV. The transitions between bands are smeared by 0.1 eV, and their lifetimes, which would smooth peaks and dips, are left out.", "A reflectance is a flat surface's at normal incidence, and the colour is that of its mirror reflection in daylight. They and ε are means over polarisations. The film is free-standing and has that mean ε, and the sunlight is AM1.5G. The sphere is far smaller than the wavelength, and a value for a range is a mean over photon energy. The dip is the lowest clear local minimum from 390 to 750 nm, and its place is only rough.", "The lowest plasmon is taken as the first energy at which ε₁ rises through zero with an ε₂ under 2, or under 5 if that zero is sharp. The strongest peak of energy loss can lie far higher. Over 8 eV ε₁ often grazes zero, so the plasmon can be many eV wide, and another zero could have counted. Its energy hasn't been tested against measurement."], "values": {"unscreened_plasma_energy_of_free_electrons_eV": 3.38, "least_unscreened_plasma_energy_over_polarisations_eV": 3.13, "polarisation_of_plasmon_and_onset": "along c", "lowest_plasmon_eV": 12.0, "interband_onset_eV": null, "reflectance_percent": {"450 nm": 50, "550 nm": 48, "633 nm": 48, "650 nm": 48}, "permittivity_at_633_nm": {"ε1": 10, "ε2": 18}, "dip_in_reflectance": {"wavelength_nm": 610, "reflectance_percent": 47}, "interband_ε2": {"0.5 eV": 33, "0.75 eV": 31, "1 eV": 25, "1.25 eV": 22, "1.5 eV": 20, "2 eV": 18, "3 eV": 24, "5 eV": 9.2}, "colour_CIELAB": {"L*": 75, "a*": 0, "b*": -2, "C*": 2}, "sunlight_absorbed_by_an_opaque_piece_percent": 48, "daylight_through_a_10_nm_film_percent": 23, "width_of_hyperbolic_range_eV": 0.0, "absorption_of_a_small_sphere_in_water_um2_per_um3": {"400 to 700 nm": 9.0, "700 to 1350 nm": 4.6}, "mean_interband_ε2_from_800_to_2500_nm": 26}, "structure": {"cell": {"a": 4.388, "c": 21.528}, "sites": [["Ti", "6c", 0, 0, 0.3792], ["Rh", "3a", 0, 0, 0], ["Rh", "6c", 0, 0, 0.2616], ["In", "6c", 0, 0, 0.1294]], "relaxed_in": "r²SCAN", "starting_structure": "a calculated one from the Alexandria database"}, "ground_state": {"method": "r²SCAN", "program": "dft", "energy_above_hull_meV_per_atom": 0, "magnetic_order": "none"}, "notes_on_the_results": {"notes": ["The free electrons' plasma energy is 3.38 eV (3.1 across c and 3.8 along c). The plasmon is given for light polarised along c, where the crystal conducts best. That polarisation's ε₁ first rises through zero at 0.59 eV, but with an ε₂ of 52 that is too damped to count as a plasmon. The lowest zero that is sharp, or has little loss, is the plasmon at 12.00 eV.", "Up to 8 eV, the mean ε₂ of the transitions between bands has local peaks of 34 at 0.6 eV and 25 at 3.2 eV. For light polarised along c, the ε₂ of the transitions between bands is already over 1 at 0.3 eV, the lowest energy that is looked at, so no onset is given. A clear window, in which it stays under 1 just above the plasmon, is looked for only where the plasmon lies under 5 eV.", "The absorption of a small sphere of it in water has no strong, clear peak between 0.5 and 5 eV, but rises to 57 μm² per μm³ by 5 eV. The sphere's plasmon needs ε₁ near −3.5 and a small ε₂.", "From 0.73 eV to 0.80 eV, ε₁ is negative for one polarisation and positive for another, and that is the widest of several such stretches. But to count as hyperbolic it has to be larger in size than ε₂ in both, and no such range is 0.05 eV wide. Within that stretch it comes nearest at 0.76 eV, where ε is 5.6 + 27i across c and −0.38 + 47i along c."]}, "run_times": {"this_property": ["r²SCAN single point with independent-particle optics (7 atoms, 500 k-points, 61 empty bands, k·p interpolation between the k-points): 25 min on 4 vCPUs (AMD EPYC)."]}}